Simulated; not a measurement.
{"material": "amorphous Ta₀.₈La₀.₂O₂.₃ on 4H-SiC", "family": "amorphous insulators on GaN and silicon carbide", "design": {"channel": "4H-SiC", "host": "Ta", "guest": "La", "share": 0.2, "nitrogen": 0}, "what": "one periodic stack of amorphous Ta₀.₈La₀.₂O₂.₃ and 4H-SiC(0001), with two interfaces", "formula": "La6Ta24C120H24O81Si120", "method": "Quenched from the melt with the learned potential PET-MAD, and partly relaxed in r²SCAN with the channel's inner planes held. The barriers use this stack's line-up, HSE06 edges for the channel, and dielectric-dependent PBE0 edges for the vibrating glass. The channel is two mirrored halves, whose backs are capped with hydrogen and face each other across a gap.", "check_against_measurements": {"summary": "Barriers for holes were compared with 18 photoemission values from three groups, mostly of simple oxides on GaN. A change of insulator within one group's values was 0.63 eV off, against 1.03 eV for predicting no change, but among the metal oxides alone it was hardly better than predicting no change. Barriers for electrons failed the same check (1.6 eV off, no better than no change), and oxynitrides, the interface's own dipole and the other properties are unchecked.", "properties": {"barrier for holes": {"bar": "missed, with an error in a change of 0.63 eV, where 0.5 was allowed and predicting no change gives 1.03", "least_change_taken_as_resolved": "0.65 eV"}}, "failed": {"barrier for electrons": "an error in a change of 1.63 eV, against a bar of 0.50 and 1.60 for predicting no change"}}, "known_limit": "Against 12 measured cases on GaN and SiC, ten of this method's conduction edges were within about 0.8 eV, as often high as low. MgO's was about 3 eV too low, and that of an oxide of Al and Ti 1.5 eV too high. So a change in the barrier for electrons between insulators was no better than predicting none.", "caveats": ["By our own rule, a cell is partly crystallised if its cations' strongest Bragg peak is over half a perfect crystal's. Glassy ones have 0.15 to 0.4 of it, and some lie between.", "The hybrid's gaps of these glasses can miss those of real films by about 2 eV either way. Silica's is 9.9 eV against a measured 8.9 (Afanas'ev and Stesmans, 2000), and MgO's barriers on GaN are 2.3 eV for holes and 0.1 for electrons, against a measured 1.2 and 2.8 (Supardan and colleagues, 2019)."], "quench_ps": 13.8, "partly_crystallised": false, "strongest_bragg_peak_of_the_cations": 0.235, "barriers_ev": {"electrons": 0.417, "holes": 2.135}, "r2scan_gap_at_one_k_point_ev": 2.492, "largest_force_left_ev_angstrom": 0.131, "structure_from_learned_potential": {"lattice_angstrom": [[9.228, 5.328, 0.0], [-9.228, 5.328, 0.0], [0.0, 0.0, 47.566]], "sites_fractional": [["Si", 0.9979, 0.4999, 0.5745], ["Si", 0.1678, 0.8364, 0.5769], ["Si", 0.9953, 0.0012, 0.5774], ["Si", 0.1654, 0.3329, 0.5767], ["Si", 0.3298, 0.6642, 0.5744], ["Si", 0.3308, 0.1622, 0.5757], ["Si", 0.5018, 0.5004, 0.5779], ["Si", 0.6622, 0.8327, 0.576], ["Si", 0.4979, 0.9982, 0.5761], ["Si", 0.6693, 0.3327, 0.576], ["Si", 0.8342, 0.6674, 0.5762], ["Si", 0.8357, 0.1689, 0.5748], ["C", 0.1651, 0.6681, 0.563], ["C", 0.3338, 0.9994, 0.5624], ["C", 0.1644, 0.165, 0.5635], ["C", 0.3342, 0.4989, 0.5634], ["C", 0.4974, 0.8324, 0.5625], ["C", 0.4996, 0.3324, 0.5641], ["C", 0.6658, 0.6672, 0.5636], ["C", 0.83, 0.9986, 0.563], ["C", 0.6656, 0.1644, 0.563], ["C", 0.8318, 0.5006, 0.5621], ["C", 0.0005, 0.8362, 0.564], ["C", 0.0013, 0.3345, 0.562], ["Si", 0.1663, 0.6672, 0.5231], ["Si", 0.3334, 0.9999, 0.5231], ["Si", 0.1659, 0.166, 0.5236], ["Si", 0.3337, 0.4995, 0.5235], ["Si", 0.4998, 0.8334, 0.5229], ["Si", 0.5, 0.3335, 0.5237], ["Si", 0.6662, 0.6666, 0.5236], ["Si", 0.8328, 0.9994, 0.5232], ["Si", 0.6661, 0.1661, 0.5232], ["Si", 0.8327, 0.5001, 0.5229], ["Si", 0.0003, 0.8343, 0.5238], ["Si", 0.0004, 0.3335, 0.5228], ["C", 0.1667, 0.5, 0.5101], ["C", 0.3333, 0.8333, 0.5101], ["C", 0.1667, 1.0, 0.5101], ["C", 0.3333, 0.3333, 0.5101], ["C", 0.5, 0.6667, 0.5101], ["C", 0.5, 0.1667, 0.5101], ["C", 0.6667, 0.5, 0.5101], ["C", 0.8333, 0.8333, 0.5101], ["C", 0.6667, 1.0, 0.5101], ["C", 0.8333, 0.3333, 0.5101], ["C", 0.0, 0.6667, 0.5101], ["C", 0.0, 0.1667, 0.5101], ["Si", 0.1667, 0.5, 0.4703], ["Si", 0.3333, 0.8333, 0.4703], ["Si", 0.1667, 1.0, 0.4703], ["Si", 0.3333, 0.3333, 0.4703], ["Si", 0.5, 0.6667, 0.4703], ["Si", 0.5, 0.1667, 0.4703], ["Si", 0.6667, 0.5, 0.4703], ["Si", 0.8333, 0.8333, 0.4703], ["Si", 0.6667, 1.0, 0.4703], ["Si", 0.8333, 0.3333, 0.4703], ["Si", 0.0, 0.6667, 0.4703], ["Si", 0.0, 0.1667, 0.4703], ["C", 0.1667, 0.6667, 0.457], ["C", 0.3333, 0.0, 0.457], ["C", 0.1667, 0.1667, 0.457], ["C", 0.3333, 0.5, 0.457], ["C", 0.5, 0.8333, 0.457], ["C", 0.5, 0.3333, 0.457], ["C", 0.6667, 0.6667, 0.457], ["C", 0.8333, 0.0, 0.457], ["C", 0.6667, 0.1667, 0.457], ["C", 0.8333, 0.5, 0.457], ["C", 0.0, 0.8333, 0.457], ["C", 0.0, 0.3333, 0.457], ["Si", 0.1667, 0.6667, 0.4173], ["Si", 0.3333, 0.0, 0.4173], ["Si", 0.1667, 0.1667, 0.4173], ["Si", 0.3333, 0.5, 0.4173], ["Si", 0.5, 0.8333, 0.4173], ["Si", 0.5, 0.3333, 0.4173], ["Si", 0.6667, 0.6667, 0.4173], ["Si", 0.8333, 0.0, 0.4173], ["Si", 0.6667, 0.1667, 0.4173], ["Si", 0.8333, 0.5, 0.4173], ["Si", 0.0, 0.8333, 0.4173], ["Si", 0.0, 0.3333, 0.4173], ["C", 1.0, 0.5, 0.4042], ["C", 0.1667, 0.8333, 0.4042], ["C", 0.0, 0.0, 0.4042], ["C", 0.1667, 0.3333, 0.4042], ["C", 0.3333, 0.6667, 0.4042], ["C", 0.3333, 0.1667, 0.4042], ["C", 0.5, 0.5, 0.4042], ["C", 0.6667, 0.8333, 0.4042], ["C", 0.5, 1.0, 0.4042], ["C", 0.6667, 0.3333, 0.4042], ["C", 0.8333, 0.6667, 0.4042], ["C", 0.8333, 0.1667, 0.4042], ["Si", 1.0, 0.5, 0.3644], ["Si", 0.1667, 0.8333, 0.3644], ["Si", 0.0, 0.0, 0.3644], ["Si", 0.1667, 0.3333, 0.3644], ["Si", 0.3333, 0.6667, 0.3644], ["Si", 0.3333, 0.1667, 0.3644], ["Si", 0.5, 0.5, 0.3644], ["Si", 0.6667, 0.8333, 0.3644], ["Si", 0.5, 1.0, 0.3644], ["Si", 0.6667, 0.3333, 0.3644], ["Si", 0.8333, 0.6667, 0.3644], ["Si", 0.8333, 0.1667, 0.3644], ["C", 0.1667, 0.6667, 0.3511], ["C", 0.3333, 0.0, 0.3511], ["C", 0.1667, 0.1667, 0.3511], ["C", 0.3333, 0.5, 0.3511], ["C", 0.5, 0.8333, 0.3511], ["C", 0.5, 0.3333, 0.3511], ["C", 0.6667, 0.6667, 0.3511], ["C", 0.8333, 0.0, 0.3511], ["C", 0.6667, 0.1667, 0.3511], ["C", 0.8333, 0.5, 0.3511], ["C", 0.0, 0.8333, 0.3511], ["C", 0.0, 0.3333, 0.3511], ["H", 0.1667, 0.6667, 0.3286], ["H", 0.3333, 0.0, 0.3286], ["H", 0.1667, 0.1667, 0.3286], ["H", 0.3333, 0.5, 0.3286], ["H", 0.5, 0.8333, 0.3286], ["H", 0.5, 0.3333, 0.3286], ["H", 0.6667, 0.6667, 0.3286], ["H", 0.8333, 0.0, 0.3286], ["H", 0.6667, 0.1667, 0.3286], ["H", 0.8333, 0.5, 0.3286], ["H", 0.0, 0.8333, 0.3286], ["H", 0.0, 0.3333, 0.3286], ["Si", 0.9945, 0.5019, 0.9991], ["Si", 0.1635, 0.8386, 0.9991], ["Si", 0.9977, 0.0019, 0.0003], ["Si", 0.1639, 0.3392, 0.9982], ["Si", 0.3342, 0.6717, 0.9996], ["Si", 0.337, 0.1723, 0.9996], ["Si", 0.5015, 0.5039, 0.0002], ["Si", 0.6669, 0.837, 0.0019], ["Si", 0.4984, 0.001, 0.9996], ["Si", 0.6689, 0.3413, 0.0005], ["Si", 0.8324, 0.6702, 0.0006], ["Si", 0.832, 0.1682, 0.0015], ["C", 0.1651, 0.6697, 0.0116], ["C", 0.3324, 0.002, 0.0127], ["C", 0.166, 0.1712, 0.0117], ["C", 0.3324, 0.5026, 0.0121], ["C", 0.4998, 0.836, 0.0137], ["C", 0.5015, 0.3385, 0.0137], ["C", 0.6663, 0.6699, 0.0139], ["C", 0.8332, 0.0025, 0.0143], ["C", 0.6648, 0.1698, 0.0126], ["C", 0.8338, 0.5055, 0.0141], ["C", 0.9986, 0.8365, 0.0135], ["C", 0.9988, 0.337, 0.0129], ["Si", 0.1662, 0.6673, 0.0522], ["Si", 0.3331, 0.0001, 0.0525], ["Si", 0.1665, 0.1678, 0.0522], ["Si", 0.3329, 0.5001, 0.0525], ["Si", 0.4997, 0.8337, 0.0532], ["Si", 0.5004, 0.3344, 0.053], ["Si", 0.6666, 0.6668, 0.0533], ["Si", 0.8335, 0.0003, 0.0535], ["Si", 0.6659, 0.1671, 0.0528], ["Si", 0.8336, 0.5011, 0.0532], ["Si", 0.9999, 0.8338, 0.053], ["Si", 0.0002, 0.3342, 0.0527], ["C", 0.1667, 0.5, 0.0661], ["C", 0.3333, 0.8333, 0.0661], ["C", 0.1667, 1.0, 0.0661], ["C", 0.3333, 0.3333, 0.0661], ["C", 0.5, 0.6667, 0.0661], ["C", 0.5, 0.1667, 0.0661], ["C", 0.6667, 0.5, 0.0661], ["C", 0.8333, 0.8333, 0.0661], ["C", 0.6667, 1.0, 0.0661], ["C", 0.8333, 0.3333, 0.0661], ["C", 0.0, 0.6667, 0.0661], ["C", 0.0, 0.1667, 0.0661], ["Si", 0.1667, 0.5, 0.1059], ["Si", 0.3333, 0.8333, 0.1059], ["Si", 0.1667, 1.0, 0.1059], ["Si", 0.3333, 0.3333, 0.1059], ["Si", 0.5, 0.6667, 0.1059], ["Si", 0.5, 0.1667, 0.1059], ["Si", 0.6667, 0.5, 0.1059], ["Si", 0.8333, 0.8333, 0.1059], ["Si", 0.6667, 1.0, 0.1059], ["Si", 0.8333, 0.3333, 0.1059], ["Si", 0.0, 0.6667, 0.1059], ["Si", 0.0, 0.1667, 0.1059], ["C", 0.1667, 0.6667, 0.1191], ["C", 0.3333, 0.0, 0.1191], ["C", 0.1667, 0.1667, 0.1191], ["C", 0.3333, 0.5, 0.1191], ["C", 0.5, 0.8333, 0.1191], ["C", 0.5, 0.3333, 0.1191], ["C", 0.6667, 0.6667, 0.1191], ["C", 0.8333, 0.0, 0.1191], ["C", 0.6667, 0.1667, 0.1191], ["C", 0.8333, 0.5, 0.1191], ["C", 0.0, 0.8333, 0.1191], ["C", 0.0, 0.3333, 0.1191], ["Si", 0.1667, 0.6667, 0.1588], ["Si", 0.3333, 0.0, 0.1588], ["Si", 0.1667, 0.1667, 0.1588], ["Si", 0.3333, 0.5, 0.1588], ["Si", 0.5, 0.8333, 0.1588], ["Si", 0.5, 0.3333, 0.1588], ["Si", 0.6667, 0.6667, 0.1588], ["Si", 0.8333, 0.0, 0.1588], ["Si", 0.6667, 0.1667, 0.1588], ["Si", 0.8333, 0.5, 0.1588], ["Si", 0.0, 0.8333, 0.1588], ["Si", 0.0, 0.3333, 0.1588], ["C", 1.0, 0.5, 0.1719], ["C", 0.1667, 0.8333, 0.1719], ["C", 0.0, 0.0, 0.1719], ["C", 0.1667, 0.3333, 0.1719], ["C", 0.3333, 0.6667, 0.1719], ["C", 0.3333, 0.1667, 0.1719], ["C", 0.5, 0.5, 0.1719], ["C", 0.6667, 0.8333, 0.1719], ["C", 0.5, 1.0, 0.1719], ["C", 0.6667, 0.3333, 0.1719], ["C", 0.8333, 0.6667, 0.1719], ["C", 0.8333, 0.1667, 0.1719], ["Si", 1.0, 0.5, 0.2117], ["Si", 0.1667, 0.8333, 0.2117], ["Si", 0.0, 0.0, 0.2117], ["Si", 0.1667, 0.3333, 0.2117], ["Si", 0.3333, 0.6667, 0.2117], ["Si", 0.3333, 0.1667, 0.2117], ["Si", 0.5, 0.5, 0.2117], ["Si", 0.6667, 0.8333, 0.2117], ["Si", 0.5, 1.0, 0.2117], ["Si", 0.6667, 0.3333, 0.2117], ["Si", 0.8333, 0.6667, 0.2117], ["Si", 0.8333, 0.1667, 0.2117], ["C", 0.1667, 0.6667, 0.225], ["C", 0.3333, 0.0, 0.225], ["C", 0.1667, 0.1667, 0.225], ["C", 0.3333, 0.5, 0.225], ["C", 0.5, 0.8333, 0.225], ["C", 0.5, 0.3333, 0.225], ["C", 0.6667, 0.6667, 0.225], ["C", 0.8333, 0.0, 0.225], ["C", 0.6667, 0.1667, 0.225], ["C", 0.8333, 0.5, 0.225], ["C", 0.0, 0.8333, 0.225], ["C", 0.0, 0.3333, 0.225], ["H", 0.1667, 0.6667, 0.2475], ["H", 0.3333, 0.0, 0.2475], ["H", 0.1667, 0.1667, 0.2475], ["H", 0.3333, 0.5, 0.2475], ["H", 0.5, 0.8333, 0.2475], ["H", 0.5, 0.3333, 0.2475], ["H", 0.6667, 0.6667, 0.2475], ["H", 0.8333, 0.0, 0.2475], ["H", 0.6667, 0.1667, 0.2475], ["H", 0.8333, 0.5, 0.2475], ["H", 0.0, 0.8333, 0.2475], ["H", 0.0, 0.3333, 0.2475], ["O", 0.2515, 0.2103, 0.7151], ["Ta", 0.1112, 0.3769, 0.9253], ["O", 0.6553, 0.304, 0.9159], ["O", 0.3687, 0.8649, 0.657], ["O", 0.6586, 0.9854, 0.9211], ["Ta", 0.1649, 0.9595, 0.7936], ["O", 0.4339, 0.477, 0.7351], ["O", 0.1452, 0.8499, 0.9651], ["Ta", 0.8208, 0.4617, 0.9358], ["O", 0.1906, 0.8366, 0.7701], ["O", 0.6933, 0.9476, 0.7489], ["O", 0.7818, 0.6519, 0.8423], ["Ta", 0.9035, 0.0877, 0.6417], ["O", 0.3326, 0.6684, 0.6096], ["La", 0.414, 0.2732, 0.9238], ["O", 0.5231, 0.7005, 0.9216], ["O", 0.159, 0.3626, 0.7601], ["La", 0.673, 0.0186, 0.7921], ["Ta", 0.4596, 0.8335, 0.9378], ["O", 0.6214, 0.016, 0.6974], ["O", 0.1685, 0.3298, 0.6106], ["O", 0.1631, 0.9823, 0.6635], ["O", 0.9669, 0.1672, 0.9176], ["Ta", 0.4698, 0.7989, 0.6338], ["O", 0.0898, 0.8669, 0.8911], ["O", 0.8061, 0.1941, 0.6569], ["Ta", 0.0129, 0.1668, 0.8406], ["O", 0.2503, 0.3556, 0.9088], ["O", 0.07, 0.1679, 0.6645], ["O", 0.7159, 0.3365, 0.8487], ["O", 0.6935, 0.5452, 0.9187], ["Ta", 0.3159, 0.9956, 0.6399], ["O", 0.7872, 0.9196, 0.6613], ["Ta", 0.6594, 0.667, 0.94], ["O", 0.9123, 0.3714, 0.9167], ["O", 0.8934, 0.324, 0.7099], ["Ta", 0.8091, 0.8379, 0.8303], ["O", 0.3262, 0.8366, 0.9152], ["O", 0.6372, 0.8081, 0.8166], ["O", 0.1754, 0.0585, 0.9252], ["Ta", 0.2432, 0.0026, 0.8647], ["O", 0.7733, 0.4464, 0.6604], ["La", 0.3172, 0.3156, 0.6419], ["O", 0.1776, 0.56, 0.9071], ["Ta", 0.1063, 0.0423, 0.6977], ["O", 0.98, 0.5753, 0.866], ["O", 0.9999, 0.5237, 0.8116], ["O", 0.4476, 0.1652, 0.6588], ["Ta", 0.7258, 0.9401, 0.7119], ["O", 0.4948, 0.9818, 0.9654], ["O", 0.6845, 0.3627, 0.9667], ["O", 0.5192, 0.5213, 0.9656], ["O", 0.2543, 0.5148, 0.6998], ["O", 0.0652, 0.5472, 0.7538], ["O", 0.825, 0.6726, 0.9658], ["La", 0.7092, 0.6464, 0.6467], ["O", 0.8939, 0.0432, 0.8105], ["O", 0.4854, 0.9811, 0.6111], ["Ta", 0.2837, 0.2997, 0.7531], ["O", 0.2502, 0.8225, 0.8614], ["O", 0.9736, 0.0116, 0.6118], ["O", 0.8606, 0.958, 0.8606], ["O", 0.9884, 0.4944, 0.6085], ["O", 0.6717, 0.84, 0.9668], ["Ta", 0.8399, 0.5121, 0.8345], ["Ta", 0.1272, 0.694, 0.8906], ["O", 0.8508, 0.1822, 0.6091], ["O", 0.5082, 0.5003, 0.6126], ["O", 0.8778, 0.6786, 0.7514], ["O", 0.3465, 0.6869, 0.9653], ["O", 0.8409, 0.8496, 0.9242], ["O", 0.9328, 0.0261, 0.7112], ["O", 0.1759, 0.1054, 0.7702], ["Ta", 0.5934, 0.3198, 0.7764], ["O", 0.9782, 0.9897, 0.9656], ["La", 0.6446, 0.2463, 0.6944], ["O", 0.6916, 0.3292, 0.6099], ["La", 0.7163, 0.1892, 0.8859], ["O", 0.1066, 0.903, 0.7198], ["O", 0.6141, 0.3216, 0.7381], ["Ta", 0.8504, 0.3672, 0.6355], ["O", 0.4794, 0.6767, 0.6606], ["O", 0.3567, 0.1867, 0.9665], ["O", 0.4996, 0.4536, 0.6784], ["O", 0.1545, 0.1208, 0.8549], ["Ta", 0.0431, 0.8787, 0.9345], ["Ta", 0.0274, 0.4085, 0.7853], ["O", 0.9305, 0.244, 0.8623], ["O", 0.2907, 0.0195, 0.8237], ["Ta", 0.4523, 0.5646, 0.7005], ["O", 0.1861, 0.8561, 0.6109], ["O", 0.037, 0.4546, 0.6588], ["O", 0.8342, 0.6688, 0.6101], ["O", 0.4249, 0.337, 0.7813], ["O", 0.5391, 0.1369, 0.7879], ["O", 0.1566, 0.3568, 0.9637], ["O", 0.8468, 0.2634, 0.7793], ["O", 0.0978, 0.324, 0.814], ["O", 0.4091, 0.1219, 0.8826], ["O", 0.6413, 0.8312, 0.6112], ["Ta", 0.8325, 0.0218, 0.9397], ["Ta", 0.0558, 0.4787, 0.6968], ["O", 0.0375, 0.6421, 0.7024], ["O", 0.986, 0.6645, 0.9221], ["O", 0.3263, 0.1459, 0.6104], ["O", 0.9849, 0.8568, 0.8095], ["O", 0.739, 0.4668, 0.7977], ["Ta", 0.0472, 0.7119, 0.741], ["O", 0.9728, 0.4927, 0.9653], ["O", 0.6303, 0.7359, 0.707], ["O", 0.8318, 0.1496, 0.9673]]}, "structure_after_r2scan": {"lattice_angstrom": [[9.228, 5.328, 0.0], [-9.228, 5.328, 0.0], [0.0, 0.0, 47.566]], "sites_fractional": [["Si", 0.9986, 0.4984, 0.5746], ["Si", 0.1682, 0.8345, 0.5768], ["Si", 0.9964, 0.9993, 0.577], ["Si", 0.1669, 0.3318, 0.5763], ["Si", 0.3307, 0.6623, 0.5745], ["Si", 0.3326, 0.1609, 0.5757], ["Si", 0.5021, 0.4981, 0.5778], ["Si", 0.6637, 0.8316, 0.5759], ["Si", 0.4988, 0.9961, 0.576], ["Si", 0.6698, 0.331, 0.5758], ["Si", 0.8352, 0.6659, 0.5759], ["Si", 0.8371, 0.1674, 0.5746], ["C", 0.166, 0.6664, 0.5631], ["C", 0.3347, 0.998, 0.5624], ["C", 0.1658, 0.1636, 0.5635], ["C", 0.3351, 0.498, 0.5633], ["C", 0.4981, 0.8305, 0.5625], ["C", 0.5005, 0.3309, 0.564], ["C", 0.6666, 0.6659, 0.5637], ["C", 0.8309, 0.9973, 0.5629], ["C", 0.6665, 0.1629, 0.563], ["C", 0.8326, 0.4992, 0.562], ["C", 0.0012, 0.8347, 0.5638], ["C", 0.0023, 0.3336, 0.5619], ["Si", 0.1664, 0.6669, 0.5232], ["Si", 0.3336, 0.9996, 0.5231], ["Si", 0.1662, 0.1657, 0.5236], ["Si", 0.3338, 0.4994, 0.5234], ["Si", 0.4998, 0.833, 0.5229], ["Si", 0.5001, 0.3331, 0.5237], ["Si", 0.6662, 0.6663, 0.5236], ["Si", 0.8328, 0.9991, 0.5232], ["Si", 0.6662, 0.1657, 0.5232], ["Si", 0.8329, 0.4998, 0.5229], ["Si", 0.0005, 0.8341, 0.5237], ["Si", 0.0007, 0.3335, 0.5228], ["C", 0.1667, 0.5, 0.5101], ["C", 0.3333, 0.8333, 0.5101], ["C", 0.1667, 1.0, 0.5101], ["C", 0.3333, 0.3333, 0.5101], ["C", 0.5, 0.6667, 0.5101], ["C", 0.5, 0.1667, 0.5101], ["C", 0.6667, 0.5, 0.5101], ["C", 0.8333, 0.8333, 0.5101], ["C", 0.6667, 1.0, 0.5101], ["C", 0.8333, 0.3333, 0.5101], ["C", 0.0, 0.6667, 0.5101], ["C", 0.0, 0.1667, 0.5101], ["Si", 0.1667, 0.5, 0.4703], ["Si", 0.3333, 0.8333, 0.4703], ["Si", 0.1667, 1.0, 0.4703], ["Si", 0.3333, 0.3333, 0.4703], ["Si", 0.5, 0.6667, 0.4703], ["Si", 0.5, 0.1667, 0.4703], ["Si", 0.6667, 0.5, 0.4703], ["Si", 0.8333, 0.8333, 0.4703], ["Si", 0.6667, 1.0, 0.4703], ["Si", 0.8333, 0.3333, 0.4703], ["Si", 0.0, 0.6667, 0.4703], ["Si", 0.0, 0.1667, 0.4703], ["C", 0.1667, 0.6667, 0.457], ["C", 0.3333, 0.0, 0.457], ["C", 0.1667, 0.1667, 0.457], ["C", 0.3333, 0.5, 0.457], ["C", 0.5, 0.8333, 0.457], ["C", 0.5, 0.3333, 0.457], ["C", 0.6667, 0.6667, 0.457], ["C", 0.8333, 0.0, 0.457], ["C", 0.6667, 0.1667, 0.457], ["C", 0.8333, 0.5, 0.457], ["C", 0.0, 0.8333, 0.457], ["C", 0.0, 0.3333, 0.457], ["Si", 0.1667, 0.6667, 0.4173], ["Si", 0.3333, 0.0, 0.4173], ["Si", 0.1667, 0.1667, 0.4173], ["Si", 0.3333, 0.5, 0.4173], ["Si", 0.5, 0.8333, 0.4173], ["Si", 0.5, 0.3333, 0.4173], ["Si", 0.6667, 0.6667, 0.4173], ["Si", 0.8333, 0.0, 0.4173], ["Si", 0.6667, 0.1667, 0.4173], ["Si", 0.8333, 0.5, 0.4173], ["Si", 0.0, 0.8333, 0.4173], ["Si", 0.0, 0.3333, 0.4173], ["C", 1.0, 0.5, 0.4042], ["C", 0.1667, 0.8333, 0.4042], ["C", 0.0, 0.0, 0.4042], ["C", 0.1667, 0.3333, 0.4042], ["C", 0.3333, 0.6667, 0.4042], ["C", 0.3333, 0.1667, 0.4042], ["C", 0.5, 0.5, 0.4042], ["C", 0.6667, 0.8333, 0.4042], ["C", 0.5, 1.0, 0.4042], ["C", 0.6667, 0.3333, 0.4042], ["C", 0.8333, 0.6667, 0.4042], ["C", 0.8333, 0.1667, 0.4042], ["Si", 1.0, 0.5, 0.3644], ["Si", 0.1667, 0.8333, 0.3644], ["Si", 0.0, 0.0, 0.3644], ["Si", 0.1667, 0.3333, 0.3644], ["Si", 0.3333, 0.6667, 0.3644], ["Si", 0.3333, 0.1667, 0.3644], ["Si", 0.5, 0.5, 0.3644], ["Si", 0.6667, 0.8333, 0.3644], ["Si", 0.5, 1.0, 0.3644], ["Si", 0.6667, 0.3333, 0.3644], ["Si", 0.8333, 0.6667, 0.3644], ["Si", 0.8333, 0.1667, 0.3644], ["C", 0.1667, 0.6667, 0.3511], ["C", 0.3333, 0.0, 0.3511], ["C", 0.1667, 0.1667, 0.3511], ["C", 0.3333, 0.5, 0.3511], ["C", 0.5, 0.8333, 0.3511], ["C", 0.5, 0.3333, 0.3511], ["C", 0.6667, 0.6667, 0.3511], ["C", 0.8333, 0.0, 0.3511], ["C", 0.6667, 0.1667, 0.3511], ["C", 0.8333, 0.5, 0.3511], ["C", 0.0, 0.8333, 0.3511], ["C", 0.0, 0.3333, 0.3511], ["H", 0.1667, 0.6667, 0.3286], ["H", 0.3333, 0.0, 0.3286], ["H", 0.1667, 0.1667, 0.3286], ["H", 0.3333, 0.5, 0.3286], ["H", 0.5, 0.8333, 0.3286], ["H", 0.5, 0.3333, 0.3286], ["H", 0.6667, 0.6667, 0.3286], ["H", 0.8333, 0.0, 0.3286], ["H", 0.6667, 0.1667, 0.3286], ["H", 0.8333, 0.5, 0.3286], ["H", 0.0, 0.8333, 0.3286], ["H", 0.0, 0.3333, 0.3286], ["Si", 0.9945, 0.499, 0.9995], ["Si", 0.1637, 0.8361, 0.9994], ["Si", 0.9986, 0.9995, 0.0005], ["Si", 0.1645, 0.3366, 0.999], ["Si", 0.3343, 0.669, 0.9999], ["Si", 0.3369, 0.1699, 0.9998], ["Si", 0.5016, 0.5015, 0.0004], ["Si", 0.667, 0.8344, 0.0019], ["Si", 0.4986, 0.9985, 0.9996], ["Si", 0.6686, 0.3384, 0.0004], ["Si", 0.8327, 0.6679, 0.0008], ["Si", 0.8326, 0.1658, 0.0015], ["C", 0.1652, 0.6675, 0.0116], ["C", 0.3327, 1.0, 0.0127], ["C", 0.1663, 0.169, 0.0119], ["C", 0.3329, 0.5007, 0.0123], ["C", 0.5, 0.834, 0.0138], ["C", 0.5016, 0.3363, 0.0137], ["C", 0.6665, 0.6678, 0.0139], ["C", 0.8335, 0.0002, 0.0143], ["C", 0.6652, 0.1676, 0.0125], ["C", 0.8336, 0.5029, 0.0141], ["C", 0.999, 0.8344, 0.0136], ["C", 0.9989, 0.3345, 0.0131], ["Si", 0.1662, 0.6668, 0.0522], ["Si", 0.3332, 0.9997, 0.0525], ["Si", 0.1665, 0.1672, 0.0523], ["Si", 0.3331, 0.4998, 0.0525], ["Si", 0.4998, 0.8333, 0.0531], ["Si", 0.5005, 0.3341, 0.053], ["Si", 0.6666, 0.6665, 0.0533], ["Si", 0.8335, 0.9998, 0.0535], ["Si", 0.6659, 0.1667, 0.0527], ["Si", 0.8335, 0.5006, 0.0532], ["Si", 0.9998, 0.8334, 0.053], ["Si", 0.9999, 0.3336, 0.0528], ["C", 0.1667, 0.5, 0.0661], ["C", 0.3333, 0.8333, 0.0661], ["C", 0.1667, 1.0, 0.0661], ["C", 0.3333, 0.3333, 0.0661], ["C", 0.5, 0.6667, 0.0661], ["C", 0.5, 0.1667, 0.0661], ["C", 0.6667, 0.5, 0.0661], ["C", 0.8333, 0.8333, 0.0661], ["C", 0.6667, 1.0, 0.0661], ["C", 0.8333, 0.3333, 0.0661], ["C", 0.0, 0.6667, 0.0661], ["C", 0.0, 0.1667, 0.0661], ["Si", 0.1667, 0.5, 0.1059], ["Si", 0.3333, 0.8333, 0.1059], ["Si", 0.1667, 1.0, 0.1059], ["Si", 0.3333, 0.3333, 0.1059], ["Si", 0.5, 0.6667, 0.1059], ["Si", 0.5, 0.1667, 0.1059], ["Si", 0.6667, 0.5, 0.1059], ["Si", 0.8333, 0.8333, 0.1059], ["Si", 0.6667, 1.0, 0.1059], ["Si", 0.8333, 0.3333, 0.1059], ["Si", 0.0, 0.6667, 0.1059], ["Si", 0.0, 0.1667, 0.1059], ["C", 0.1667, 0.6667, 0.1191], ["C", 0.3333, 0.0, 0.1191], ["C", 0.1667, 0.1667, 0.1191], ["C", 0.3333, 0.5, 0.1191], ["C", 0.5, 0.8333, 0.1191], ["C", 0.5, 0.3333, 0.1191], ["C", 0.6667, 0.6667, 0.1191], ["C", 0.8333, 0.0, 0.1191], ["C", 0.6667, 0.1667, 0.1191], ["C", 0.8333, 0.5, 0.1191], ["C", 0.0, 0.8333, 0.1191], ["C", 0.0, 0.3333, 0.1191], ["Si", 0.1667, 0.6667, 0.1588], ["Si", 0.3333, 0.0, 0.1588], ["Si", 0.1667, 0.1667, 0.1588], ["Si", 0.3333, 0.5, 0.1588], ["Si", 0.5, 0.8333, 0.1588], ["Si", 0.5, 0.3333, 0.1588], ["Si", 0.6667, 0.6667, 0.1588], ["Si", 0.8333, 0.0, 0.1588], ["Si", 0.6667, 0.1667, 0.1588], ["Si", 0.8333, 0.5, 0.1588], ["Si", 0.0, 0.8333, 0.1588], ["Si", 0.0, 0.3333, 0.1588], ["C", 1.0, 0.5, 0.1719], ["C", 0.1667, 0.8333, 0.1719], ["C", 0.0, 0.0, 0.1719], ["C", 0.1667, 0.3333, 0.1719], ["C", 0.3333, 0.6667, 0.1719], ["C", 0.3333, 0.1667, 0.1719], ["C", 0.5, 0.5, 0.1719], ["C", 0.6667, 0.8333, 0.1719], ["C", 0.5, 1.0, 0.1719], ["C", 0.6667, 0.3333, 0.1719], ["C", 0.8333, 0.6667, 0.1719], ["C", 0.8333, 0.1667, 0.1719], ["Si", 1.0, 0.5, 0.2117], ["Si", 0.1667, 0.8333, 0.2117], ["Si", 0.0, 0.0, 0.2117], ["Si", 0.1667, 0.3333, 0.2117], ["Si", 0.3333, 0.6667, 0.2117], ["Si", 0.3333, 0.1667, 0.2117], ["Si", 0.5, 0.5, 0.2117], ["Si", 0.6667, 0.8333, 0.2117], ["Si", 0.5, 1.0, 0.2117], ["Si", 0.6667, 0.3333, 0.2117], ["Si", 0.8333, 0.6667, 0.2117], ["Si", 0.8333, 0.1667, 0.2117], ["C", 0.1667, 0.6667, 0.225], ["C", 0.3333, 0.0, 0.225], ["C", 0.1667, 0.1667, 0.225], ["C", 0.3333, 0.5, 0.225], ["C", 0.5, 0.8333, 0.225], ["C", 0.5, 0.3333, 0.225], ["C", 0.6667, 0.6667, 0.225], ["C", 0.8333, 0.0, 0.225], ["C", 0.6667, 0.1667, 0.225], ["C", 0.8333, 0.5, 0.225], ["C", 0.0, 0.8333, 0.225], ["C", 0.0, 0.3333, 0.225], ["H", 0.1667, 0.6667, 0.2475], ["H", 0.3333, 0.0, 0.2475], ["H", 0.1667, 0.1667, 0.2475], ["H", 0.3333, 0.5, 0.2475], ["H", 0.5, 0.8333, 0.2475], ["H", 0.5, 0.3333, 0.2475], ["H", 0.6667, 0.6667, 0.2475], ["H", 0.8333, 0.0, 0.2475], ["H", 0.6667, 0.1667, 0.2475], ["H", 0.8333, 0.5, 0.2475], ["H", 0.0, 0.8333, 0.2475], ["H", 0.0, 0.3333, 0.2475], ["O", 0.2677, 0.1915, 0.7152], ["Ta", 0.1153, 0.3673, 0.9259], ["O", 0.6598, 0.295, 0.9158], ["O", 0.3729, 0.8554, 0.6569], ["O", 0.6615, 0.9799, 0.9212], ["Ta", 0.1688, 0.933, 0.7924], ["O", 0.4484, 0.4606, 0.7352], ["O", 0.1454, 0.844, 0.9651], ["Ta", 0.8236, 0.454, 0.936], ["O", 0.2051, 0.8141, 0.7698], ["O", 0.7098, 0.9087, 0.7474], ["O", 0.7865, 0.6279, 0.8413], ["Ta", 0.9032, 0.0765, 0.6417], ["O", 0.3341, 0.6633, 0.6098], ["La", 0.421, 0.2636, 0.9245], ["O", 0.5259, 0.6954, 0.9217], ["O", 0.1774, 0.3407, 0.7616], ["La", 0.6868, 0.9914, 0.7892], ["Ta", 0.4627, 0.8276, 0.9383], ["O", 0.6307, 0.9913, 0.6987], ["O", 0.1713, 0.3285, 0.6102], ["O", 0.1717, 0.9762, 0.6622], ["O", 0.9696, 0.1594, 0.9176], ["Ta", 0.4733, 0.7874, 0.6343], ["O", 0.0959, 0.8558, 0.891], ["O", 0.795, 0.175, 0.6561], ["Ta", 0.0178, 0.1419, 0.8411], ["O", 0.2557, 0.3466, 0.9099], ["O", 0.067, 0.1575, 0.6644], ["O", 0.725, 0.3178, 0.8473], ["O", 0.693, 0.5356, 0.919], ["Ta", 0.3283, 0.9902, 0.6384], ["O", 0.7912, 0.9076, 0.662], ["Ta", 0.6611, 0.6602, 0.9401], ["O", 0.9167, 0.3649, 0.9168], ["O", 0.9065, 0.2985, 0.7091], ["Ta", 0.8181, 0.8133, 0.829], ["O", 0.3268, 0.8272, 0.9158], ["O", 0.6463, 0.7868, 0.8156], ["O", 0.1782, 0.0488, 0.9248], ["Ta", 0.2514, 0.9891, 0.8649], ["O", 0.7837, 0.4356, 0.661], ["La", 0.3106, 0.308, 0.6418], ["O", 0.1822, 0.5507, 0.9077], ["Ta", 0.1248, 0.02, 0.6983], ["O", 0.9862, 0.5606, 0.8658], ["O", 0.0135, 0.502, 0.8119], ["O", 0.4584, 0.1522, 0.659], ["Ta", 0.74, 0.9134, 0.7097], ["O", 0.496, 0.9779, 0.9653], ["O", 0.6828, 0.3571, 0.9664], ["O", 0.5199, 0.517, 0.9657], ["O", 0.2588, 0.4636, 0.6959], ["O", 0.0883, 0.5269, 0.7549], ["O", 0.8266, 0.6696, 0.9659], ["La", 0.709, 0.6285, 0.6461], ["O", 0.9058, 0.0198, 0.8099], ["O", 0.4861, 0.9768, 0.6111], ["Ta", 0.3021, 0.2793, 0.7533], ["O", 0.256, 0.8077, 0.8617], ["O", 0.9757, 0.0068, 0.6116], ["O", 0.8758, 0.9327, 0.8596], ["O", 0.9878, 0.4916, 0.6086], ["O", 0.6724, 0.8358, 0.9666], ["Ta", 0.8515, 0.4929, 0.8335], ["Ta", 0.131, 0.6819, 0.8908], ["O", 0.8537, 0.1792, 0.609], ["O", 0.5067, 0.4949, 0.6125], ["O", 0.897, 0.6477, 0.7463], ["O", 0.3481, 0.6817, 0.9654], ["O", 0.843, 0.843, 0.9243], ["O", 0.9477, 0.9936, 0.7108], ["O", 0.1873, 0.082, 0.7691], ["Ta", 0.6094, 0.2919, 0.777], ["O", 0.9796, 0.9849, 0.9656], ["La", 0.6532, 0.2215, 0.6934], ["O", 0.6905, 0.3262, 0.6098], ["La", 0.7211, 0.1791, 0.8862], ["O", 0.1372, 0.8829, 0.7186], ["O", 0.6191, 0.283, 0.7387], ["Ta", 0.8498, 0.3542, 0.6342], ["O", 0.4791, 0.6597, 0.6603], ["O", 0.3548, 0.1816, 0.9667], ["O", 0.5087, 0.4329, 0.6773], ["O", 0.1672, 0.1121, 0.8563], ["Ta", 0.0443, 0.8702, 0.9344], ["Ta", 0.0414, 0.3859, 0.7857], ["O", 0.9302, 0.2169, 0.862], ["O", 0.2871, 0.9987, 0.8235], ["Ta", 0.4622, 0.5398, 0.6999], ["O", 0.1868, 0.8517, 0.6107], ["O", 0.0394, 0.423, 0.6559], ["O", 0.8378, 0.6666, 0.6099], ["O", 0.4424, 0.3118, 0.7813], ["O", 0.5538, 0.1107, 0.7903], ["O", 0.1575, 0.3513, 0.9643], ["O", 0.8588, 0.2449, 0.7787], ["O", 0.106, 0.2991, 0.8148], ["O", 0.4183, 0.1084, 0.8826], ["O", 0.6458, 0.832, 0.6113], ["Ta", 0.8353, 0.0164, 0.9402], ["Ta", 0.0681, 0.4443, 0.6937], ["O", 0.0769, 0.6198, 0.7014], ["O", 0.9868, 0.6553, 0.922], ["O", 0.3319, 0.1453, 0.6105], ["O", 0.9841, 0.8234, 0.8063], ["O", 0.7557, 0.4497, 0.7961], ["Ta", 0.0721, 0.687, 0.7394], ["O", 0.9716, 0.4865, 0.9655], ["O", 0.6459, 0.71, 0.7042], ["O", 0.8338, 0.1463, 0.9672]]}, "definitions": "The barrier for holes is the channel's valence edge less the insulator's, and that for electrons is the insulator's conduction edge less the channel's. By our own rule, the glass's valence edge passes over one filled level for every 20 anions, which in oxides usually puts it 0.2 to 0.7 eV under the highest, and with nitrogen can put it further. Its conduction edge passes over up to as many empty levels that are spread over fewer than ten atoms.", "run_times": ["r²SCAN and HSE06 on the channel's crystal (8 atoms): 8 s on 16 vCPUs (Intel Xeon).", "melt, quench and vibrations of the glass with PET-MAD, 6 runs (99 atoms): 1,501 to 2,446 s each on 4 vCPUs (AMD EPYC).", "r²SCAN relaxation of the glass in the DFT code, 6 runs (99 atoms): 170 to 598 s each on 16 vCPUs (AMD EPYC, Intel Xeon).", "levels of the glass in the DFT code, once with HSE06 and twice with dielectric-dependent PBE0, 6 runs (99 atoms): 294 to 474 s each on 16 vCPUs (AMD EPYC, Intel Xeon).", "melt and quench of the insulator on the channel with PET-MAD, 10 runs (279 atoms): 674 to 2,924 s each on 16 vCPUs (AMD EPYC, Intel Xeon).", "r²SCAN relaxation of the stack in the DFT code, 10 runs (375 atoms): 217 to 398 s each on 16 vCPUs (AMD EPYC, Intel Xeon)."]}